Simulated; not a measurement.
{"formula": "MnSb2S4", "space_group": "Pnma", "property": "a calculation that gave no result", "of": {"calculation": "magnetocrystalline anisotropy", "settings": {"functional": "r2SCAN", "self-consistent": false}}, "method": {"name": "magnetocrystalline anisotropy, for the crystal as relaxed in r²SCAN", "program": "dft"}, "notes": ["The remaining notes are on the crystal's structure and ground state.", "A real form can lie above another if it is made at high pressure or temperature. DFT can also misrank two forms, as r²SCAN puts rutile above anatase, and hcp Co above bcc.", "A non-collinear magnetic order, of which none was calculated, may be lower.", "r²SCAN can choose the wrong magnetic order, or give one to a crystal that really has none."], "caution": "The crystal's structure or ground state is in some doubt; see the notes after the results.", "structure": {"cell": {"a": 11.601, "b": 3.811, "c": 14.648}, "sites": [["Mn", "4c", 0.1838, 0.25, 0.1644], ["Sb", "4c", 0.0412, 0.25, 0.6183], ["Sb", "4c", 0.3583, 0.25, 0.4433], ["S", "4c", 0.0744, 0.25, 0.3149], ["S", "4c", 0.1964, 0.25, 0.7284], ["S", "4c", 0.2735, 0.25, 0.007], ["S", "4c", 0.4547, 0.25, 0.5948]], "relaxed_in": "r²SCAN", "starting_structure": "a measured one from the Crystallography Open Database"}, "ground_state": {"method": "r²SCAN", "program": "dft", "energy_above_hull_meV_per_atom": 12, "magnetic_order": "antiferromagnetic"}, "notes_on_the_results": {"notes": ["The anisotropy is not settled, since the spins' response to spin–orbit coupling comes out unstable. An unstable response may be the method's fault, or the calculated collinear order may be no minimum.", "The remaining notes are on the crystal's structure and ground state.", "Another structure of this formula, one from the Materials Project in space group C2/m, lies 9 meV per atom below the crystal.", "Without a U, the gap in r²SCAN of a compound with moments on an open d shell can be several times too narrow."]}, "run_times": {"this_calculation": ["r²SCAN single point with force-theorem magnetic anisotropy, stopped by an error, 2 runs (56 atoms, 12 k-points, spin-polarised): 6.1 to 6.2 min each on 16 vCPUs (AMD EPYC).", "r²SCAN single point with force-theorem magnetic anisotropy, stopped by an error (56 atoms, 12 k-points, spin-polarised): 7.4 min on 32 vCPUs (AMD EPYC).", "Together these used 7.2 vCPU-hours."]}}